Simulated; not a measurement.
{"formula": "CaSn2O4", "space_group": "Imma", "property": "surface energy and band edges", "of": {"face": "(0 0 1)", "terminations": ["Sn2O4, with Sn at 1.10 Å beneath it as cut", "Sn, with 2 O at 1.01 Å beneath it as cut"]}, "method": {"name": "r²SCAN on a slab, with HSE06 for the band edges that are marked so", "program": "dft", "known_error": "In our tests on ten faces, ionisation energies were on average 0.4 eV off in HSE06 and 0.8 in r²SCAN, and up to 1.1 and 1.7 too low (MgO), and seven faces' affinities 0.3 and 0.4 eV off on average, and up to 0.9 and 1.2; the surface energy is untested."}, "notes": ["The band edges are the crystal's own, and leave out the face's states in the gap, which either side may hold.", "The slab's two sides differ, so its energy and stress are their means, and any pair of numbers is in the order of the terminations.", "The slab is bare and stoichiometric. A learned potential (PET-OMat) chose its cut and starting positions, from which r²SCAN relaxed it, with its middle held. A reconstruction may have been missed.", "The values leave out spin–orbit coupling.", "The remaining notes are on the crystal's structure and ground state.", "The gap in r²SCAN is typically 20 to 30% too narrow, by our tests."], "caution": "The crystal's structure or ground state is in some doubt; see the notes after the results.", "values": {"mean_surface_energy_J_per_m2": 0.77, "ionisation_energy_eV": [5.12, 3.63], "electron_affinity_eV": [3.28, 1.78], "ionisation_energy_hse06_eV": [5.39, 3.87], "electron_affinity_hse06_eV": [3.02, 1.5], "filled_surface_states_above_valence_top_eV": 0.3, "empty_surface_states_below_conduction_bottom_eV": 0.66, "mean_tensile_surface_stress_averaged_over_directions_N_per_m": 0.9, "outer_atoms_move_out_from_slab_middle_A": [{"O": -0.03, "Sn": -0.21}, {"Sn": -0.13}]}, "structure": {"cell": {"a": 6.241, "b": 7.549, "c": 9.138}, "sites": [["Ca", "4a", 0, 0, 0], ["Sn", "4c", 0.25, 0.25, 0.25], ["Sn", "4e", 0, 0.25, 0.6297], ["O", "8h", 0, 0.0687, 0.2475], ["O", "8i", 0.2452, 0.25, 0.0195]], "relaxed_in": "r²SCAN", "starting_structure": "a calculated one from the Alexandria database", "slab": {"atoms": 70, "thickness_A": 22.8, "surface_cell": {"a": 6.24, "b": 7.55, "gamma": 90.0}}}, "ground_state": {"method": "r²SCAN", "program": "dft", "energy_above_hull_meV_per_atom": 119, "magnetic_order": "none"}, "notes_on_the_results": {"notes": ["The cut breaks 4.2 Ca–O (2.32 Å) and 4.2 Sn–O (2.11 Å) bonds per nm², besides 4.2 Sn–O (2.65 Å) contacts, for the two new faces together.", "The remaining notes are on the crystal's structure and ground state.", "Learned potentials relaxed some other structures of this formula and put them higher, and DFT didn't calculate them, so one may still be lower."]}, "run_times": {"this_property": ["The learned potential PET-OMat, first guess at the structure, which DFT may not use (14 atoms): 10 s on 4 vCPUs (AMD EPYC).", "The learned potential PET-OMat, screening and relaxations of candidate slabs, 3 runs (at most 128 atoms): from 2.9 min (1 face) to 12 min (12 faces) on 16 vCPUs (AMD EPYC), summing to 19 min.", "r²SCAN relaxation in a fixed cell, 2 runs (cell with vacuum): 36 s (42 atoms, 9 k-points, 6 steps) and 1.9 min (56 atoms, 6 k-points, 7 steps) on 4 vCPUs (Intel Xeon 6975P-C).", "r²SCAN single point, 4 runs: from 8 s (14 atoms, 72 k-points) to 48 s (56 atoms, 6 k-points, cell with vacuum) on 4 vCPUs, summing to 2.0 min.", "r²SCAN relaxation in a fixed cell, 4 runs (cell with vacuum): from 41 s (70 atoms, 9 k-points, 7 steps) to 1.9 min (140 atoms, 4 k-points, 8 steps) on 16 vCPUs, summing to 4.8 min.", "r²SCAN single point, 10 runs: from 16 s (56 atoms, 4 k-points, cell with vacuum) to 9.3 min (140 atoms, 45 k-points, cell with vacuum) on 16 vCPUs (AMD EPYC), summing to 17 min.", "r²SCAN single point, 3 runs: from 15 s (28 atoms, 30 k-points) to 31 s (42 atoms, 4 k-points, cell with vacuum) on 4 vCPUs (AMD EPYC), summing to 64 s.", "r²SCAN single point with band energies, 3 runs (cell with vacuum): from 60 s (70 atoms, 12 k-points, bands at 16 k-points) to 4.3 min (140 atoms, 9 k-points, bands at 12 k-points) on 16 vCPUs (AMD EPYC), summing to 6.8 min.", "r²SCAN single point with band energies (14 atoms, 45 k-points, bands at 1 k-point): 7 s on 4 vCPUs (AMD EPYC).", "HSE06 single point with band energies (14 atoms, 45 k-points, bands at 3 k-points): 23 s on 16 vCPUs (AMD EPYC).", "HSE06 single point, 3 runs (4 k-points, cell with vacuum): from 44 s (42 atoms) to 2.4 min (84 atoms) on 16 vCPUs (AMD EPYC), summing to 4.4 min.", "Together these used 14 vCPU-hours.", "These runs were for 4 cuts of its faces together."]}}